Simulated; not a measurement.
{"material": "amorphous Sn₄₆Ga₃₄In₂₀ oxide", "nominal_atomic_percent": {"Ga": 12.45, "In": 7.33, "O": 63.37, "Sn": 16.85}, "how_its_cells_were_made": "The learned potential PET-MAD-S 1.6 cooled 6 melts of about 101 atoms (starting temperature 3400 to 3900 K) at 75 to 86 K/ps, with its pressure corrected to DFT's, to 45% of their starting temperature, and then to 300 K in a few ps. VASP, in r²SCAN+rVV10 without spin, then relaxed each glass's atoms and volume at 0 K. Springs kept the hot anions from pairing. So fast a quench leaves more disorder than a real glass has, and the composition may really crystallise or unmix.", "cell": "Number 1 of 6. One cell's values scatter about the glass's.", "atoms_in_the_cell": {"Ga": 13, "In": 7, "O": 64, "Sn": 17}, "structure": {"method": "A learned potential's quench, last relaxed in r²SCAN+rVV10 by our DFT code.", "cubic_cell_side_angstrom": 10.896, "positions_angstrom": {"Ga": [[10.61, 0.28, 10.79], [0.76, 5.05, 6.15], [2.55, 9.99, 8.93], [6.96, 6.57, 10.51], [3.26, 8.3, 3.73], [9.12, 4.41, 7.86], [8.82, 1.08, 8.31], [9.39, 10.01, 6.11], [0.43, 7.68, 4.57], [6.06, 8.85, 1.86], [6.34, 8.85, 5.08], [6.74, 0.74, 0.15], [5.2, 1.94, 2.91]], "In": [[0.93, 8.71, 0.71], [1.71, 2.8, 0.26], [10.46, 2.25, 5.66], [8.23, 6.64, 2.83], [4.85, 5.32, 3.45], [10.81, 4.9, 2.7], [2.94, 5.1, 8.76]], "O": [[10.84, 6.7, 6.19], [3.13, 0.42, 10.27], [1.72, 8.92, 7.46], [10.01, 4.76, 0.69], [2.6, 2.03, 5.6], [8.8, 2.9, 8.96], [2.68, 10.08, 4.69], [10.63, 3.78, 7.02], [10.05, 9.81, 1.1], [8.87, 4.5, 3.32], [5.12, 3.73, 2.1], [1.45, 6.6, 0.8], [7.86, 10.25, 5.06], [4.61, 7.99, 5.04], [0.86, 10.13, 9.78], [6.65, 5.53, 9.03], [5.6, 7.33, 0.79], [5.2, 1.86, 6.55], [6.73, 5.8, 3.99], [3.61, 3.98, 4.32], [1.51, 10.87, 1.63], [4.09, 5.45, 10.54], [5.66, 4.59, 5.93], [10.08, 0.67, 6.95], [9.74, 5.85, 8.77], [3.29, 1.54, 2.71], [3.57, 6.7, 2.67], [7.25, 8.3, 9.46], [5.23, 0.52, 4.25], [10.67, 2.06, 0.16], [0.46, 1.42, 3.95], [5.32, 0.86, 1.37], [7.21, 4.71, 0.44], [5.44, 10.1, 6.31], [4.17, 8.9, 8.34], [6.14, 2.4, 9.95], [6.75, 7.95, 6.73], [1.53, 3.75, 2.09], [8.08, 5.17, 6.52], [1.46, 8.56, 2.93], [7.17, 9.91, 0.87], [5.71, 10.86, 9.58], [9.4, 8.86, 7.49], [6.95, 8.34, 3.38], [2.43, 4.78, 6.73], [10.65, 9.45, 4.8], [4.31, 6.34, 7.55], [8.35, 2.47, 5.81], [0.63, 4.03, 4.57], [8.27, 7.24, 0.83], [7.95, 1.82, 1.05], [3.24, 0.49, 7.77], [8.95, 0.05, 9.84], [2.21, 7.33, 5.08], [6.57, 2.56, 4.04], [10.29, 6.83, 3.29], [4.32, 9.34, 2.4], [1.51, 6.7, 8.84], [7.39, 0.3, 7.5], [2.99, 8.83, 0.14], [4.05, 3.38, 8.26], [3.69, 2.76, 10.74], [1.31, 4.23, 9.76], [10.38, 7.89, 10.09]], "Sn": [[0.21, 5.84, 10.25], [3.55, 7.03, 0.71], [7.56, 4.11, 4.81], [1.02, 10.45, 3.57], [3.51, 10.84, 1.27], [4.42, 1.57, 9.12], [5.36, 3.89, 0.14], [2.1, 2.78, 3.73], [8.68, 8.99, 10.73], [6.17, 9.5, 8.17], [3.34, 7.87, 6.73], [3.84, 0.4, 5.8], [3.97, 3.52, 6.27], [0.03, 7.79, 7.99], [6.8, 1.04, 5.55], [6.31, 6.05, 7.19], [8.77, 3.28, 0.12]]}}, "density": {"method": "The volume that VASP's r²SCAN+rVV10 gave after the learned potential's quench.", "known_error": "It was 4% from the measured density (root mean square) in 45 oxide glasses and dense films.", "g_per_cm3": 6.1}, "thermal_conductivity": {"method": "Calculated by the harmonic theory of Allen and Feldman, in r²SCAN+rVV10 without spin, by our plane-wave PAW DFT code. That relaxed the cell's atoms again at its volume, to 0.003 eV/Å, and found its force constants by perturbation theory, at 500 eV and Γ. They were interpolated to 4×4×4 wavevectors, with the long-ranged forces of the Born charges. A mode's diffusivity sums its couplings to the others by the heat flux, and we gave that sum's delta function a Gaussian's standard deviation of 1.1 meV, which is four spacings of the lower half of the modes. The modes have Bose–Einstein statistics, and the structure is frozen at every temperature. Anharmonicity, the long free paths of sound waves, any electrons' heat and a film's interfaces are left out.", "known_error": "It usually reads low, and it failed its check on films. For about 55 bulk oxide glasses at room temperature, it gave a median 0.8 of the measured value, and 0.65 to 1.1 for eight in ten. About a quarter of those were measured as diffusivities, which we multiplied by our own heat capacities. For 19 oxide and nitride films the median was 0.8 too, but that range was 0.5 to 1.6, and it predicted the changes between one laboratory's films no better than assuming none. In–Zn and In–Ga–Zn oxides read 0.45 to 0.75, and no oxide of Hf or Zr could be checked. Other temperatures are nearly unchecked, and the cold values can be much lower still, as Si₃N₄'s was at 100 K.", "at_300_k_w_per_m_k": 0.762, "along_x_y_and_z_at_300_k_w_per_m_k": [0.763, 0.799, 0.725], "by_temperature_w_per_m_k": {"100 K": 0.418, "150 K": 0.553, "200 K": 0.648, "250 K": 0.715, "300 K": 0.762, "400 K": 0.821, "500 K": 0.853, "600 K": 0.873}}, "dielectric_response": {"method": "Perturbation theory in r²SCAN+rVV10 by our DFT code, on a shifted 2×2×2 mesh, with the ions' part from the harmonic modes at Γ. One soft mode can dominate that part in a cell.", "known_error": "These weren't themselves checked against measurements. In 356 oxide cells both constants were a median 2% above those of a method in VASP, whose static constant erred by about 25% against measured oxides. That one was 1.6 to 1.8 times too high for five of nine films with much La or Zr, and only 0.4 to 0.6 of the four highest measured constants, those of Nb₂O₅, SrTa₂O₆, LaLuO₃ and a bismuth borate.", "electronic_dielectric_constant": 4.04, "static_dielectric_constant": 14.4, "mean_born_charges_e": {"Ga": 3.06, "In": 3.26, "O": -2.04, "Sn": 4.0}}, "run_times": ["r²SCAN+rVV10 relaxation, perturbation theory with a field and Allen–Feldman sums in our DFT code (101 atoms): 693 s on 16 vCPUs (AMD EPYC)."]}